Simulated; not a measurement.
{"formula": "SrLa2S2F4", "space_group": "I4/mmm", "property": "point defect", "of": {"defect": "Y on Sr's site"}, "method": {"name": "r²SCAN supercell at one k-point, searched from several starting structures in PBEsol, corrected for its size, and set against HSE06's band edges", "program": "VASP 6.6.1, with our DFT code for the band edges and the permittivity, and pydefect 0.10.1 for the correction"}, "notes": ["Charges from +1 to −1 were calculated, in a supercell of 81 atoms whose images lie 12.2 Å apart. There, at one mean-value k-point, away from Γ, VASP relaxed ten defect structures with PBEsol, and then, with r²SCAN, the best at each charge that the defect held. A relaxation stops, often at its first step in the second functional, once it is predicted to gain under 4 meV more in the first or 8 meV in the second, and that gain is counted. One that runs out of steps may have up to 50 meV left. The size correction (after Kumagai and Oba) uses a static permittivity of 11.3 to 14.9 by axis.", "The remaining notes are on the crystal's structure and ground state.", "The gap in r²SCAN is typically 20 to 30% too narrow, by our tests."], "caution": "Some of these results are doubtful; see the notes after them.", "values": {"host_band_gap_eV": 2.75, "stable_charges": [1, 0], "further_charges_may_be_stable": true, "transition_levels": [{"charges": "+1/0", "above_valence_band_eV": 2.7, "below_conduction_band_eV": 0.04, "kind": "shallow donor"}], "formation_energy_with_fermi_level_at_valence_band_top_eV": {"+1": -2.39, "0": 0.31}, "formation_energy_with_fermi_level_in_mid_gap_eV": -1.02, "growth_for_these_energies": {"favours_the_defect": "most", "chemical_potentials_from_elements_at_0_K_eV": {"Y": -1.65, "Sr": -1.71}, "in_equilibrium_with": ["solid SrF₂ from the Materials Project", "solid LaSF from the Materials Project", "solid LaS from the Materials Project", "solid La₂SF₄ from OQMD", "solid Sr₇Y₆SF₃₀ (structure by analogy)"]}}, "structure": {"cell": {"a": 4.062, "c": 19.747}, "sites": [["Sr", "2a", 0, 0, 0], ["La", "4e", 0, 0, 0.345], ["S", "4e", 0, 0, 0.1966], ["F", "8g", 0, 0.5, 0.0726]], "relaxed_in": "r²SCAN", "starting_structure": "a calculated one, made by putting other elements into a structure from the Materials Project or the Crystallography Open Database and relaxing it with the learned potential PET-OMat"}, "ground_state": {"method": "r²SCAN", "program": "our DFT code", "energy_above_hull_meV_per_atom": 1, "magnetic_order": "none"}, "notes_on_the_results": {"notes": ["Aligned by the mean electrostatic potential, HSE06's valence-band top lies 0.33 eV below r²SCAN's, and its conduction-band bottom 0.18 eV above r²SCAN's, whose gap is 2.24 eV with the supercell's settings. Unless it is said below, a deep level stays put while those edges move, so its depth changes by that edge's shift.", "The level (+1/0) is shallow: no deeper state of its electron was found by a search that began in PBEsol, and a hydrogen-like model with a calculated band mass of 0.58 free-electron masses binds it by roughly 0.042 eV.", "At a charge of +1, it has 8 F at 2.32 Å, where Sr had 8 F at 2.49 Å.", "Much of the conduction-band bottom lies on La, whose 4f levels r²SCAN misplaces, so the defect's levels are less sure than usual. At a charge of −1 the extra electrons spread widely from each of the search's usual starting structures that settled in PBEsol, whose conduction band lies too low. So four distorted starting structures were relaxed again at a k-point where that band lies 0.61 eV higher. None gave a settled structure with those electrons localised in the gap. A DX centre isn't ruled out.", "F₂ is taken as no richer than at 1000 K and 1 bar, and all else is at 0 K. With the Fermi level less than 2.39 eV above the valence-band top its energy is below zero, so it would form until it had pushed the Fermi level back.", "Only the nearest neighbours are listed, so longer bonds may be left out. HSE06 often makes so wide a gap too narrow, by a few tenths of an eV or, in the widest, by over 2 eV, so levels may lie further from one edge or both than is given, and one just inside the true gap may be missed. The edges' error also passes into the formation energies of charged states, and of those with a shallow or localised carrier."], "on_the_method": {"known_error": "Twenty donors' levels were 0.15 eV from measured ones on average, but the seven deeper than 0.1 eV were 0.4 off and the worst 1.4; formation energies were 0.5 eV off for Schottky and Frenkel pairs, nearly all in halides, and a like calculation of neutral oxygen vacancies was 0.8 eV off."}}, "run_times": {"this_property": ["Our DFT code, r²SCAN single point (9 atoms, 64 k-points): 6 s on 4 vCPUs (Intel Xeon).", "Our DFT code, HSE06 single point with band energies (9 atoms, 64 k-points, bands at 1 k-point): 9.2 min on 16 vCPUs (Intel Xeon).", "Our DFT code, r²SCAN single point with band energies (9 atoms, 147 k-points, bands at 4 k-points): 8 s on 4 vCPUs (Intel Xeon).", "Our DFT code, r²SCAN DFPT Γ-point phonons, permittivity and Born charges with their ground state (9 atoms, 100 k-points, further k-points of its own for the field's response): 20 s on 16 vCPUs (AMD EPYC).", "pydefect, finite-size charge corrections, 9 runs: 2 to 3 s each on 4 vCPUs, summing to 24 s.", "Its runs, timed or not, include those on the perfect crystal, and any on an element, but not those behind its hull of competing phases."]}}